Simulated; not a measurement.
{"formula": "SrZrBi3", "space_group": "Pbcm", "property": "plasma frequency and Fermi velocity", "method": {"name": "r²SCAN+rVV10", "program": "The DFT code and BoltzTraP2 26.3.1", "known_error": "In our tests on 28 metals, its plasma frequencies missed the measured ones by 13% in the median and were mostly too high, most of all in the magnets Fe and FeSn, at 1.7 and 2.6 times the measured."}, "notes": ["The sums over the Fermi surface are at 300 K, without spin–orbit coupling. The plasma frequency is Drude's, unscreened. All electrons are taken to have one mean free path λ, which isn't calculated. Correlations that make electrons heavier are left out."], "caution": "Some of these results are doubtful; see the notes after them.", "structure": {"cell": {"a": 14.466, "b": 6.548, "c": 6.658}, "sites": [["Sr", "4d", 0.1852, 0.0174, 0.25], ["Zr", "4c", 0.5893, 0.25, 0], ["Bi", "4c", 0.9942, 0.25, 0], ["Bi", "4d", 0.2766, 0.5087, 0.25], ["Bi", "4d", 0.4248, 0.1276, 0.25]], "relaxed_in": "r²SCAN+rVV10", "starting_structure": "a calculated one from the Alexandria database"}, "values": {"plasma_frequency_eV": 3.6, "rms_fermi_velocity_1e5_m_per_s": 5.01, "resistivity_times_mean_free_path_1e-16_ohm_m2": 24.6, "lowest_plasma_frequency_eV": 0.74, "highest_plasma_frequency_eV": 4.64, "resistivity_times_mean_free_path_along_best_axis_1e-16_ohm_m2": 15.8, "resistivity_times_mean_free_path_along_worst_axis_1e-16_ohm_m2": 283}, "ground_state": {"method": "r²SCAN+rVV10", "program": "dft", "energy_above_hull_meV_per_atom": 48, "magnetic_order": "none"}, "notes_on_the_results": {"notes": ["The plasma frequency is 4.64 eV along c, 4.10 along b and 0.74 along a, with a root mean square of 3.60. On their own k-mesh, these sums have 0.62 states per eV and atom at the Fermi level.", "The resistivity times λ is 15.8 × 10⁻¹⁶ Ω m² along c, 18.1 along b and 283 along a, with a harmonic mean of 24.6.", "These figures aren't quite converged: between the two densest k-meshes that were used, the lowest, the middle and the highest plasma frequency differ by 0.01, 0.22 and 0.11 eV, and their root mean square by 4%.", "A check of the slopes at some points suggests that the interpolation makes the plasma frequency about 3% too low."]}, "run_times": {"this_property": ["r²SCAN+rVV10 single point with band energies, 36 runs (20 atoms, 72 k-points): from 24 s (bands at 36 k-points) to 8.2 min (bands at 1,086 k-points) on 16 vCPUs, summing to 2.4 h.", "BoltzTraP2, band interpolation and Boltzmann transport, 6 runs (20 atoms, 12 bands): from 3 s (36 irreducible k-points) to 71 s (2,925 irreducible k-points) on 4 vCPUs (AMD EPYC), summing to 1.7 min.", "BoltzTraP2, band interpolation and Boltzmann transport, 2 runs (20 atoms, 12 bands): 3.2 min (7,600 irreducible k-points) and 18 min (15,612 irreducible k-points) on 32 vCPUs.", "Together these used 50 vCPU-hours."]}}